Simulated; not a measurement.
{"fragment": "TaF5", "formula": "TaF5", "covered_by": "I*, 10 in the cell, or 6.5 a nm²", "face": "TaSi₂(10-12)", "about": "Part of a network of reactions for the thermal atomic layer deposition of TaSi2 on itself. The slab was cut from the crystal at rev-vdW-DF2's lattice (a = 4.800, c = 6.586 Å), and is 7.6 Å thick, with its lowest 52% of atoms held and Si outermost. In rev-vdW-DF2 it had the lowest surface energy of 24 endings of 6 low-index faces that aren't polar, each in its smallest cell, at chemical potentials midway between those of the film's equilibria with its two neighbouring solids. In rev-vdW-DF2's tests of this slab with Cl, CO and an adatom, a finer k-mesh than the energies' moved an energy of adsorption by up to 0.009 eV (0.6%), a wider cell (where the site was the same) by 0.01 eV (0.7%), and more held layers by 0.06 eV (3.8%), where the percentages are of those energies' mean size.", "method": "Plane-wave PAW DFT in our DFT code. rev-vdW-DF2 made the structures and vibrations, from starts that learned potentials proposed, and r²SCAN+rVV10, optB88-vdW and RPBE are single points on those structures. optB88-vdW is close kin to rev-vdW-DF2, so their agreement shows little. RPBE has no dispersion, so it binds large fragments too weakly, to the slab and to each other. A star marks what is adsorbed. Energies are electronic, with no zero-point energy unless they say so. PET-MAD ran with D3 dispersion. The slab is Ta27Si60, with its lowest 45 atoms held, in a cell of 1.53 nm² by 27.5 Å, with a dipole correction. Its k-mesh is 2×2 shifted for structures and 3×3 shifted for energies, which are extrapolated from a Gaussian smearing of 0.2 eV. Each energy had a search for lower electronic states. rev-vdW-DF2's also tested for a magnet, and the other methods have spin only where it found one. In a bond or a structure the slab's atoms are marked (s) and the layer's (l), and z is from the slab's highest atom under the layer alone. Atoms count as bonded within 1.22 times the sum of their covalent radii plus 0.1 Å, and hollows of different stacking aren't told apart. Wavenumbers are with the slab held still, so by the reduced mass the stretch of a bond to one of its atoms is too low, by up to about half where that atom is much the lighter. The layer is held still too, so the stretch of a heavy atom's bond to one of its light atoms can be several times too low. The layer's copies are spectators, and whatever the equation names is added to them. Every structure has that same count, which stay whole on the slab but are arranged anew, and its energy is taken against the layer alone, as its own search arranged it, which needn't be the lowest way. What is added can squeeze the spectators into the rest of a small cell, which can cost more than on a wide face at this coverage. Only a metal atom that is added, bare or in a complex, may bond to spectators, and not if one of its ligands is their like. Any other bond to one counts as another species, and so as another step. Whether such a layer would form, or last at a process's temperature, isn't tested here.", "the_layer_alone_in_rev-vdW-DF2": {"copies_by_their_bonds": {"I to 1 Si and 1 Ta": 5, "I to 1 Si": 4, "I to 1 Ta": 1}, "it_rebuilds_the_face": "It moves atoms of the slab by up to about 0.8 Å."}, "known_errors": ["Against 9 binding energies of H, O and small molecules on Ru, Rh and Ir, derived from measurements, the mean absolute error was 0.33 eV (29% of the mean size) in rev-vdW-DF2, 0.49 (43%) in r²SCAN+rVV10, 0.33 (29%) in optB88-vdW and 0.29 (25%) in RPBE. In rev-vdW-DF2, all of them were too strong. RPBE's error is mostly that of NH₃ and two alkanes, which it binds too weakly or not at all. In rev-vdW-DF2, 7 differences between them of over 0.2 eV (0.61 on average) were 25% off, and 100% had the right sign. So rev-vdW-DF2 missed our pass mark (0.2 eV and 25%, with differences under 50% off and 85% right in sign). Trends between faces are barely tested. No measured case had a halogen, a precursor or a large ligand, or was on Mo or a compound.", "In all 26 whole reactions that were checked against tabulated enthalpies (of metal halides, carbonyls and RuO₄), all four methods put the way from the gaseous precursor to the film too far uphill, by a mean 1.6 to 1.9 eV a molecule (47% to 57% of the mean size). Their spread doesn't show this error, and how it's shared among the steps is unknown.", "That check is of clean faces. Among spectators only two values were checked, water's binding among O on Ru and CO's barrier to burning among O on Rh (with 0.44 of a layer, against the measured 0.5), and the mean absolute error was 0.18 eV (20% of the mean size) in rev-vdW-DF2, 0.33 (37%) in r²SCAN+rVV10, 0.18 (21%) in optB88-vdW and 0.27 (30%) in RPBE. These are too few for a pass.", "A lower arrangement may exist. A fragment that is no step's reactant has seldom had such a start.", "Of 161 random states and tops on covered faces, a search twice as long from another seed found one lower by over 0.1 eV for 29 (18%), by 1.12 eV at most, and only a higher one for 25. It found one for 1 of the 2 that had none.", "In 14 random cases with no spin in the narrower cells, VASP's r²SCAN+rVV10 gave the saddles' heights over their two ends within 0.008 eV of this program's on average (1.0% of their mean size), and 0.04 eV at worst."], "search": "The learned potential PET-MAD relaxed 112 starts, and then 144 changes to the lowest. The starts brought the free molecule down onto the layer or into a hole in it, or took its poses from the clean face, so a lower form may lie behind a barrier. Some were set aside, as two spectators came within bonding distance (12 starts); a spectator rose out of contact with the slab (2 starts); one of the slab's atoms left its site (1 start). Another learned potential relaxed the lowest again. DFT relaxed 6 of the proposed structures.", "reaction": "TaF5(g) → TaF5*", "its_energy_eV": {"covered": {"rev-vdW-DF2": -0.5, "r²SCAN+rVV10": -0.66, "optB88-vdW": -0.6, "RPBE": 0.14, "range": "0.80 eV, 168% of their mean size (0.16 eV without RPBE)", "signs": "differ, but only by RPBE's"}, "clean": {"rev-vdW-DF2": -0.72, "r²SCAN+rVV10": -0.92, "optB88-vdW": -0.85, "RPBE": 0.06}}, "rise_from_the_clean_face_eV": {"rev-vdW-DF2": 0.22, "r²SCAN+rVV10": 0.26, "optB88-vdW": 0.25, "RPBE": 0.08, "range": "0.18 eV, 89% of their mean size (0.04 eV without RPBE)", "signs": "agree"}, "entrance": "PET-MAD pressed the molecule through the layer onto the slab and lifted it off in several ways, and DFT relaxed only the highest point of the lowest one or two, with the height of its centre held and springs that keep its bonds from stretching far, which can raise it. A point whose layer then moved by over 0.8 Å is passed over, so the easiest way in may be lower. It lay 4.7 Å from the slab, and at 1.00 eV against the free molecule in rev-vdW-DF2. It was still 1.5 Å above the layer there, so that energy probably comes from bending the molecule or rearranging the layer, which weren't told apart. It may be a real cost of getting ready to bind, or may be the search's. The layer moved by up to 0.3 Å in that relaxation, so a point further in may lie higher.", "in_rev-vdW-DF2": {"bonded": "it lies clear of the slab; Ta to a spectator's I", "bonded_on_the_clean_face": "Ta to 1 Si; F to 1 Ta", "bonds_to_the_slab_Å": "none, and the nearest contact is 3.92 Å", "own_bonds_Å": {"Ta1–F2": 1.9, "Ta1–F3": 1.88, "Ta1–F4": 1.85, "Ta1–F5": 1.91, "Ta1–F6": 1.89}, "bader_charge_e": -0.2, "bader_charges_e": {"Ta1": 3.05, "F2": -0.66, "F3": -0.64, "F4": -0.6, "F5": -0.69, "F6": -0.66}, "work_function_eV": {"the_layer_alone": 4.92, "with_it": 5.38}, "wavenumbers_cm-1": "20 25 36 47 79 84 93 177 190 192 213 219 285 589 614 624 664 683", "to_the_nearest_spectators_Å": ["Ta1–I(l) 3.13", "F5–I(l) 3.34", "F5–I(l) 3.34"], "structure_Å": "Ta1 0.00 0.00 4.75; F2 -1.84 -0.16 4.33; F3 -0.34 1.68 5.53; F4 0.00 -1.07 6.26; F5 0.32 -1.33 3.42; F6 1.85 0.39 4.72; I(l) -0.04 1.92 2.28; I(l) -0.10 -4.21 1.78; I(l) 3.12 -0.58 1.76"}, "notes": ["TaF5* is bound differently on the clean face (Ta to 1 Si; F to 1 Ta), so the two faces' values are of unlike states."], "doubts": ["Some of these results are doubtful; see the notes after them."], "notes_on_the_results": {"doubts": ["TaF5*, with the layer, moves an atom of the slab by about 0.89 Å, so it doesn't simply lie on the face as that was cut.", "In rev-vdW-DF2 1 of 6 starts of TaF5* didn't stay as they were. The lowest of those bonded to a spectator, or changed or pushed off one, 0.01 eV above the given state."]}, "run_times": ["a search for a fragment's layers with the learned potential PET-MAD (103 atoms): 1,424 s on 16 vCPUs (AMD EPYC).", "anneals by molecular dynamics, and relaxations with a learned potential, and not DFT (97 atoms): 120 s on one shared H100.", "relaxations with a learned potential, and not DFT, 2 runs (97 to 103 atoms): 1 s each on one shared H100.", "rev-vdW-DF2 relaxation of a slab in our DFT code, 11 runs (97 to 103 atoms): 125 to 896 s each on 16 vCPUs (AMD EPYC, Intel Xeon).", "rev-vdW-DF2 single point on a slab in our DFT code, with a search for lower electronic states, 5 runs (97 to 103 atoms): 62 to 604 s each on 16 vCPUs (AMD EPYC, Intel Xeon).", "a search for a fragment's poses with the learned potential PET-MAD (93 atoms): 420 s on 16 vCPUs (AMD EPYC).", "a search for a fragment's poses among spectators with the learned potential PET-MAD (103 atoms): 1,350 s on 16 vCPUs (Intel Xeon).", "r²SCAN+rVV10 single point on a slab in our DFT code, with a search for lower electronic states, 3 runs (97 to 103 atoms): 318 to 595 s each on 16 vCPUs (AMD EPYC, Intel Xeon).", "optB88-vdW single point on a slab in our DFT code, with a search for lower electronic states, 3 runs (97 to 103 atoms): 84 to 147 s each on 16 vCPUs (AMD EPYC, Intel Xeon).", "RPBE single point on a slab in our DFT code, with a search for lower electronic states, 3 runs (97 to 103 atoms): 93 to 131 s each on 16 vCPUs (AMD EPYC, Intel Xeon).", "rev-vdW-DF2 force constants of an adsorbate by finite differences in our DFT code (103 atoms): 1,244 s on 16 vCPUs (Intel Xeon).", "rev-vdW-DF2 relaxation with a molecule's height held in our DFT code, with the learned potential PET-MAD choosing the steps, 2 runs (103 atoms): 206 to 471 s each on 16 vCPUs (AMD EPYC, Intel Xeon)."]}